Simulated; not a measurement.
{"formula": "CsMnO2", "space_group": "C2/c", "property": "relaxed structure and formation energy", "method": {"name": "r²SCAN+U (U = 1.7 eV on Mn)", "program": "dft", "known_error": "On oxides and halides with a U in our tests, it missed measured formation enthalpies by 0.03 eV per atom and volumes by 1% on average. Its competing phases and elements may have used any of our builds. Put on one zero, their energies agreed within 0.13 meV per atom in nine of ten, but about one magnetic run in fifty ended in another state."}, "notes": ["The hull is built from a list of measured and predicted phases of these elements, in the same method. Most of those were relaxed by a learned potential and then loosely by DFT, which in a few left the potential's cell as it was.", "The energies of the metals with a U, and of O₂, F₂ and Cl₂, each have a shift that is fitted to measured formation enthalpies.", "The formation energy is relative to bcc Cs, Mn's fitted energy and O₂'s fitted energy.", "Its gap is called direct or indirect in the zone of the magnetic cell, which is twice as large as the crystal's primitive cell and folds its bands.", "In our tests on oxides, the gap in r²SCAN with a U missed measured ones by 0.5 eV on average, and was about as often too wide as too narrow.", "r²SCAN+U can choose the wrong magnetic order, or give one to a crystal that really has none."], "caution": "Some of these results are doubtful; see the notes after them.", "structure": {"cell": {"a": 6.773, "b": 10.038, "c": 5.56, "beta": 93.77}, "sites": [["Cs", "4e", 0, 0.1499, 0.25], ["Mn", "4e", 0, 0.5017, 0.25], ["O", "8f", 0.185, 0.4786, 0.0155]], "relaxed_in": "r²SCAN+U (U = 1.7 eV on Mn)", "before_relaxation": {"source": "a calculated one from the Open Quantum Materials Database", "space_group": "C2/c", "cell": {"a": 6.728, "b": 9.67, "c": 5.643, "beta": 91.76}, "sites": [["Cs", "4e", 0, 0.154, 0.25], ["Mn", "4e", 0, 0.503, 0.25], ["O", "8f", 0.1893, 0.4896, 0.0073]]}}, "values": {"formation_energy_eV_per_atom": -1.857, "energy_above_hull_meV_per_atom": 59, "band_gap_eV": 2.78, "gap_is_direct": false, "least_direct_gap_eV": 2.84, "density_g_per_cm3": 3.87, "volume_Å3_per_atom": 23.58, "magnetic_order": "antiferromagnetic", "kind_of_order_is_decided_in_this_method": true, "net_moment_μB_per_formula_unit": 0.0, "dimensions_of_bonding": 3, "is_polar": false, "nearest_neighbours_Å": {"Mn–O": 1.88, "Cs–O": 2.97}, "neighbours": {"Cs": "6 O (4 at 2.97 and 2 at 3.79 Å) and 3 Mn (1 at 3.53 and 2 at 3.70 Å) [2 more O at 4.17 Å]", "Mn": "4 O at 1.88 Å [MnO₄ square, angles 85 to 97°]", "O": "2 Mn at 1.88 Å (95° apart) and 3 Cs (2 at 2.97 and 1 at 3.79 Å)"}, "shortest_distances_of_other_pairs_Å": {"Mn–Mn": 2.78}, "lowest_mixture_of_other_formulas": [{"formula": "Cs4Mn3O6", "space_group": "P2/c", "share_of_atoms": 0.65, "formation_energy_eV_per_atom": -1.807, "structure_is_from": "the Materials Project"}, {"formula": "CsMn2O4", "space_group": "Pmmn", "share_of_atoms": 0.35, "formation_energy_eV_per_atom": -1.985, "structure_is_by_analogy": true}], "energy_above_that_mixture_meV_per_atom": 12}, "notes_on_the_results": {"notes": ["DFT reaches this structure both by itself and after a learned potential has taken the relaxation's first steps. No distortion of lower symmetry was looked for, except any that an order of spins or orbitals brings, so the crystal may be unstable against one.", "Through its 4 O, Mn shares edges with 2 Mn. That count leaves out Cs.", "The crystal lies 59 meV per atom above another structure of this formula, one built by analogy with a form of RbMnO₂, in space group P-1. That structure has a formation energy of −1.916 eV per atom and 19.1 Å³ per atom, and is listed with 24 atoms in its primitive cell. On its own mesh of k-points, that structure's gap is 2.7 eV in r²SCAN+U (a full calculation may find another magnetic order, and a gap that differs by about 1 eV).", "Occupations of the d shells' natural orbitals, out of 1 for each spin, with U = 1.7 eV on Mn: Mn, majority 1.00, 0.99 × 2, 0.95, 0.49 and minority 0.29, 0.12, 0.11 × 2, 0.07.", "The electrons with a U may settle in several states, and this is the lowest that a search found in this cell."]}, "run_times": {"relaxation_and_ground_state": ["The learned potential PET-OMat, first guess at the structure, which DFT may not use (8 atoms): 7 s on 4 vCPUs (AMD EPYC).", "r²SCAN+U single point, 20 runs (spin-polarised): from 9 s (8 atoms, 48 k-points, light settings) to 23 s (16 atoms, 20 k-points, light settings) on 4 vCPUs (Intel Xeon), summing to 5.2 min.", "r²SCAN+U single point (16 atoms, 108 k-points, spin-polarised): 22 s on 16 vCPUs (Intel Xeon).", "r²SCAN+U search for the lowest filling of the orbitals, 3 runs (spin-polarised, light settings): from 20 s (16 atoms, 8 k-points) to 33 s (8 atoms, 3×3×3 k-mesh) on 4 vCPUs (Intel Xeon), summing to 86 s.", "r²SCAN+U relaxation, 3 runs (spin-polarised): from 8 s (8 atoms, 48 k-points, 9 steps) to 25 s (16 atoms, 24 k-points, 6 steps) on 16 vCPUs, summing to 41 s.", "r²SCAN+U relaxation (8 atoms, 36 k-points, spin-polarised, 4 steps): 16 s on 4 vCPUs (Intel Xeon).", "r²SCAN+U single point with band energies, 2 runs (16 atoms, 108 k-points, spin-polarised): 13 s (bands at 19 k-points) and 60 s (bands at 77 k-points) on 16 vCPUs (Intel Xeon).", "Together these used 65 vCPU-minutes."]}}